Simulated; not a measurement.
{"formula": "SrNi2V2O8", "space_group": "I4_1cd", "property": "band gap", "method": {"name": "HSE06, without phonons or spin–orbit coupling", "program": "dft", "known_error": "In our tests on 44 magnetic insulators of 3d metals, HSE06 missed the measured gap, mostly an edge of absorption, by 0.7 eV on average, and was usually too wide."}, "notes": ["Excitations within a partly filled d shell can absorb light far below this gap.", "Coordinates of k are in the reciprocal axes of the conventional cell.", "The remaining notes are on the crystal's structure and ground state.", "r²SCAN+U can choose the wrong magnetic order, or give one to a crystal that really has none."], "values": {"band_gap_eV": 4.31, "gap_type": "direct", "valence_top_at": "Γ", "conduction_bottom_at": "Γ", "least_direct_gap_eV": 4.31, "sizes_of_the_largest_moments_within_atomic_spheres_μB": {"Ni": 1.7}}, "structure": {"cell": {"a": 12.179, "c": 8.335}, "sites": [["Sr", "8a", 0, 0, 0], ["Ni", "16b", 0.1666, 0.17, 0.2809], ["V", "16b", 0.0797, 0.2592, 0.9097], ["O", "16b", 0.0037, 0.3521, 0.5035], ["O", "16b", 0.0015, 0.171, 0.3088], ["O", "16b", 0.1605, 0.3314, 0.7741], ["O", "16b", 0.1573, 0.1795, 0.0401]], "relaxed_in": "r²SCAN+U (U = 2.4 eV on Ni and 1 eV on V)", "starting_structure": "a measured one from the Crystallography Open Database"}, "ground_state": {"method": "r²SCAN+U", "program": "dft", "energy_above_hull_meV_per_atom": 0, "band_gap_eV": 3.22, "magnetic_order": "antiferromagnetic"}, "notes_on_the_results": {"notes": ["The conduction bands are as low at a point near k = (0.17, 0.17, 0), to within 0.01 eV."]}, "run_times": {"this_property": ["HSE06 single point with band energies (52 atoms, 2×2×2 k-mesh, bands at 1 k-point, spin-polarised): 86 s on 32 vCPUs (AMD EPYC)."]}}